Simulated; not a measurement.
{"formula": "BaZrV2O8", "space_group": "P-3m1", "property": "dielectric response", "method": {"name": "r²SCAN perturbation theory, at 0 K", "program": "dft"}, "notes": ["The indices and the reflectance, at normal incidence, hold well below the gap and above the vibrations, and the polarisability is by Clausius and Mossotti's relation. A single permittivity is a mean over directions, and the single index and the reflectance follow from the mean electronic permittivity. The principal indices are listed lowest first, and the birefringence is their spread.", "Tensors have x along a and y in the plane of a and b, and a Born tensor is that of the atom at its site's listed position, with a row for each direction of the field. An element's sites are numbered in the structure's order.", "The listed frequencies are harmonic, at Γ and transverse, with each degenerate set given once. Stability away from Γ wasn't calculated.", "The remaining notes are on the crystal's structure and ground state.", "In our tests on thirteen oxides of pentavalent V, the gap in r²SCAN was from 13% narrower than the measured one to 30% wider, and more often wider."], "caution": "Some of these results are doubtful; see the notes after them.", "values": {"static_permittivity": null, "electronic_permittivity": 3.69, "ionic_permittivity": null, "refractive_index": 1.92, "principal_refractive_indices": [1.869, 1.945, 1.945], "birefringence": 0.076, "reflectance_below_the_gap": 0.099, "electronic_polarisability_Å3_per_formula_unit": 22.6, "static_permittivity_tensor": null, "electronic_permittivity_tensor": [[3.78, 0, 0], [0, 3.78, 0], [0, 0, 3.49]], "born_charges_e": [{"site": "Ba", "mean": 2.72, "tensor": [[2.59, 0, 0], [0, 2.59, 0], [0, 0, 2.98]]}, {"site": "Zr", "mean": 6.96, "tensor": [[7.02, 0, 0], [0, 7.02, 0], [0, 0, 6.82]]}, {"site": "V", "mean": 4.12, "tensor": [[4.5, 0, 0], [0, 4.5, 0], [0, 0, 3.37]]}, {"site": "O1", "mean": -1.47, "tensor": [[-0.87, 0, 0], [0, -0.87, 0], [0, 0, -2.68]]}, {"site": "O2", "mean": -2.5, "tensor": [[-3.78, 1.67, 1.51], [1.67, -1.85, -0.87], [1.07, -0.62, -1.87]]}], "infrared_active_frequencies_cm-1": [20, 133, 141, 217, 293, 304, 372, 407, 732, 865, 955], "permittivity_that_each_adds": null, "other_optical_frequencies_cm-1": [42, 91, 99, 190, 217, 346, 395, 420, 759, 955, 980], "highest_polar_longitudinal_frequency_cm-1": 988}, "structure": {"cell": {"a": 5.627, "c": 7.311}, "sites": [["Ba", "1a", 0, 0, 0], ["Zr", "1b", 0, 0, 0.5], ["V", "2d", "1/3", "2/3", 0.2462], ["O", "2d", "1/3", "2/3", 0.0217], ["O", "6i", 0.1648, 0.8352, 0.3196]], "relaxed_in": "r²SCAN", "starting_structure": "a calculated one, made by putting other elements into a structure from the Materials Project or the Crystallography Open Database and relaxing it with the learned potential PET-OMat"}, "ground_state": {"method": "r²SCAN", "program": "dft", "energy_above_hull_meV_per_atom": 0, "magnetic_order": "none"}, "notes_on_the_results": {"notes": ["The static permittivity is too unsure to count as a result. It rests on a polar vibration so soft, at 20 cm⁻¹, that a small error in the forces would change it by more than a fifth. As calculated, the static permittivity would be 26.9 in the plane of a and b and 9.53 along c, with a mean of 21.1. The polar vibrations' mean frequency, weighted by what each adds and taken over inverse squares, is only roughly 27 cm⁻¹.", "The lowest optical vibration's kinetic energy is 59% Ba, 24% O and 12% Zr, and the highest one's 82% O and 18% V.", "The structure's symmetry forbids piezoelectricity."], "on_the_method": {"known_error": "In our tests against measurements, in r²SCAN, electronic permittivities under 5, in transition metals' compounds, were typically 10% off (4 crystals)."}}, "run_times": {"this_property": ["r²SCAN DFPT Γ-point phonons, permittivity and Born charges with their ground state (12 atoms, 4×4×4 k-mesh, further k-points of its own for the field's response): 37 s on 16 vCPUs (Intel Xeon)."]}}